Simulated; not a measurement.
{"formula": "Sn2TeSe6", "space_group": "C2/m", "property": "infrared spectrum", "method": {"name": "r²SCAN+rVV10, from the harmonic vibrations at Γ and the Born charges, with the response to a field in r²SCAN", "program": "dft", "known_error": "In our tests of r²SCAN on 200 measured infrared and Raman lines of 41 crystals, half of the frequencies were within 1.6% and nine in ten within 7%, soft ones worst, but no intensity was compared with a measurement."}, "notes": ["By symmetry, the optical modes are 8Ag + 4Bg, seen in Raman spectra alone; and 4Au + 8Bu, seen in infrared spectra alone.", "Only a few kinds of bond are examined in naming a mode's motion, so it may also stretch others.", "The lines are at their harmonic, transverse frequencies. Stability away from Γ wasn't calculated. Intensities are areas, averaged over directions and for a mole of the formula as it's written. A relative one has the largest as 100, and is null where symmetry forbids the line. Brackets give the direction of the field that is absorbed. Only the main shares of the kinetic energy are given.", "The values leave out spin–orbit coupling."], "caution": "The crystal's structure or ground state is in some doubt; see the notes after the results.", "structure": {"cell": {"a": 16.674, "b": 3.864, "c": 7.734, "beta": 103.06}, "sites": [["Sn", "4i", 0.3327, 0, 0.6649], ["Te", "2a", 0, 0, 0], ["Se", "4i", 0.1725, 0, 0.0898], ["Se", "4i", 0.166, 0, 0.5824], ["Se", "4i", 0.5002, 0, 0.7376]], "relaxed_in": "r²SCAN+rVV10", "starting_structure": "a calculated one from the Alexandria database"}, "values": {"infrared_active_lines": 12, "strongest_line_cm-1": 74, "its_intensity_km_per_mol": 1096, "total_intensity_km_per_mol": 3495, "highest_polar_longitudinal_frequency_cm-1": 252, "lines": [{"frequency_cm-1": 46, "symmetry": "Bu (⊥ b)", "relative_intensity": 0, "raman_active": false, "kinetic_energy": "Se 50%, Te 34%, Sn 16%"}, {"frequency_cm-1": 49, "symmetry": "Ag", "relative_intensity": null, "raman_active": true, "kinetic_energy": "Se 51%, Sn 49%"}, {"frequency_cm-1": 65, "symmetry": "Bg", "relative_intensity": null, "raman_active": true, "kinetic_energy": "Sn 56%, Se 44%"}, {"frequency_cm-1": 66, "symmetry": "Au (∥ b)", "relative_intensity": 0, "raman_active": false, "kinetic_energy": "Se 50%, Te 31%, Sn 19%"}, {"frequency_cm-1": 74, "symmetry": "Au (∥ b)", "relative_intensity": 100, "raman_active": false, "kinetic_energy": "Se 51%, Te 49%", "motion": "stretches Te–Se"}, {"frequency_cm-1": 102, "symmetry": "Bu (⊥ b)", "relative_intensity": 27, "raman_active": false, "kinetic_energy": "Se 61%, Sn 27%"}, {"frequency_cm-1": 103, "symmetry": "Ag", "relative_intensity": null, "raman_active": true, "kinetic_energy": "Se 65%, Sn 35%"}, {"frequency_cm-1": 112, "symmetry": "Au (∥ b)", "relative_intensity": 2, "raman_active": false, "kinetic_energy": "Se 95%"}, {"frequency_cm-1": 112, "symmetry": "Bg", "relative_intensity": null, "raman_active": true, "kinetic_energy": "Se 97%"}, {"frequency_cm-1": 112, "symmetry": "Bu (⊥ b)", "relative_intensity": 55, "raman_active": false, "kinetic_energy": "Se 58%, Te 32%", "motion": "stretches Te–Se"}, {"frequency_cm-1": 132, "symmetry": "Ag", "relative_intensity": null, "raman_active": true, "kinetic_energy": "Se 97%"}, {"frequency_cm-1": 142, "symmetry": "Bg", "relative_intensity": null, "raman_active": true, "kinetic_energy": "Se 97%", "motion": "stretches Te–Se"}, {"frequency_cm-1": 143, "symmetry": "Bu (⊥ b)", "relative_intensity": 60, "raman_active": false, "kinetic_energy": "Se 58%, Te 21%, Sn 21%", "motion": "stretches Sn–Se"}, {"frequency_cm-1": 146, "symmetry": "Au (∥ b)", "relative_intensity": 64, "raman_active": false, "kinetic_energy": "Sn 52%, Se 47%", "motion": "stretches Sn–Se"}, {"frequency_cm-1": 154, "symmetry": "Bg", "relative_intensity": null, "raman_active": true, "kinetic_energy": "Se 61%, Sn 39%", "motion": "stretches Sn–Se"}, {"frequency_cm-1": 160, "symmetry": "Ag", "relative_intensity": null, "raman_active": true, "kinetic_energy": "Se 85%"}, {"frequency_cm-1": 163, "symmetry": "Bu (⊥ b)", "relative_intensity": 0, "raman_active": false, "kinetic_energy": "Se 86%"}, {"frequency_cm-1": 165, "symmetry": "Ag", "relative_intensity": null, "raman_active": true, "kinetic_energy": "Se 99%"}, {"frequency_cm-1": 176, "symmetry": "Bu (⊥ b)", "relative_intensity": 0, "raman_active": false, "kinetic_energy": "Se 88%", "motion": "stretches Sn–Se"}, {"frequency_cm-1": 177, "symmetry": "Ag", "relative_intensity": null, "raman_active": true, "kinetic_energy": "Se 83%, Sn 17%", "motion": "stretches Sn–Se"}, {"frequency_cm-1": 183, "symmetry": "Ag", "relative_intensity": null, "raman_active": true, "kinetic_energy": "Se 80%, Sn 20%", "motion": "stretches Sn–Se"}, {"frequency_cm-1": 210, "symmetry": "Bu (⊥ b)", "relative_intensity": 0, "raman_active": false, "kinetic_energy": "Se 42%, Te 36%, Sn 23%", "motion": "stretches Te–Se and Sn–Se"}, {"frequency_cm-1": 214, "symmetry": "Ag", "relative_intensity": null, "raman_active": true, "kinetic_energy": "Sn 60%, Se 40%", "motion": "stretches Sn–Se"}, {"frequency_cm-1": 246, "symmetry": "Bu (⊥ b)", "relative_intensity": 10, "raman_active": false, "kinetic_energy": "Se 44%, Sn 35%, Te 21%", "motion": "stretches Sn–Se and Te–Se"}]}, "ground_state": {"method": "r²SCAN+rVV10", "program": "dft", "energy_above_hull_meV_per_atom": 8, "magnetic_order": "none"}, "notes_on_the_results": {"notes": ["The Born charges, as means over directions and each element's atoms, are 4.04 for Sn, 5.57 for Te and −2.28 for Se. A line's dipole needn't follow from the mean Born charges, since their principal values run from 1.29 to 5.86 for Sn, from 1.87 to 8.73 for Te and from −4.88 to −0.64 for Se.", "The remaining notes are on the crystal's structure and ground state.", "In r²SCAN+rVV10, a gap as narrow as this crystal's is often half the real one, or less."]}, "run_times": {"this_property": ["r²SCAN+rVV10 finite-difference Γ-point phonons with their ground state (9 atoms, 96 k-points): 90 s on 16 vCPUs (AMD EPYC).", "r²SCAN DFPT permittivity and Born charges with their ground state (9 atoms, 96 k-points, 288-point k-mesh for the density and further k-points of its own for the field's response): 2.0 min on 16 vCPUs (AMD EPYC).", "Together these used 55 vCPU-minutes."]}}